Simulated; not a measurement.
{"film": "amorphous InGaZnO₄ of low density (4.75 g/cm³)", "defect": "two added H, from a split H₂", "method": "Plane-wave PAW DFT in VASP 6.6.1, with the potentials In_d, Ga_d_GW, Zn, O and H, at 450 eV, in a periodic amorphous cell of about 72 metal atoms, made self-consistent at the one k-point (¼, ¼, ¼). Each run begins with a rough one in PBEsol, which in a charged cell gives a BRMIX warning, as it starts from neutral atoms. Every run is a single point at a structure that r²SCAN relaxed in our DFT code, in a cell that a learned potential had quenched. A defect's structure is a minimum from a search about one site. It needn't be the lowest there, nor its charge the stable one. The cell has one defect for about 100 O, and a uniform background cancels any charge. Its O are matched to the perfect film's by the least movement, which also names any vacant site, and a distance from the defect is from the nearest of that site and its H. r²SCAN and LAK are meta-GGAs, and HSE06 is a screened hybrid. A shift is a core electron's binding energy, as XPS sees it, less its element's mean in the perfect cell. An initial-state shift has no hole, and is that of the depth of r²SCAN's 1s level, for the metals too. A shift with the hole comes from the cost in total energy of taking an electron from one atom's O 1s, In 3d, Ga 2p or Zn 2p shell and out of the cell, while the valence electrons relax, without spin, and the atoms and the other core electrons are held. That cost less the 1s level's depth is set against its mean over eight O, or two atoms of that metal, drawn at random from the perfect cell, and the difference is added to the initial-state shift. A defect's cell is aligned with the perfect one on the levels of the half of the atoms that lie furthest from the defect. The atoms described are any hydroxyl's O, the nearest metal to any H on metal and, where electrons are trapped, the nearby metal or pair of metals whose spheres gain most s electrons in r²SCAN. Beside an H, those must also match the metals that hold the electrons in our DFT code. If that leaves no O or no metal, the most changed one is added, which is that within 4 Å whose 1s level the defect moves most, up or down. In, Ga and Zn count as bonded to O within 2.65, 2.35 and 2.5 Å, and to H within 2.45, 2.2 and 2.25, and H to O within 1.3.", "film's_making": "The film is modelled by 8 cubic, periodic and stoichiometric cells of 168 atoms, with no surface and no hydrogen of their own. A learned potential cooled each from a melt, at 10 K/ps from 1,900 to 700 K, in a swollen box that it then released, which left it less dense, with wider voids. r²SCAN relaxed the cells to zero pressure, though a cube keeps a shear stress of about 1 GPa, and aged them: it put a vacancy (neutral, and +2) or a proton at each O, or a hydride beside each metal atom, relaxed, undid that and relaxed again, and kept any form that was over 0.04 eV lower with no O–O or metal–metal bond. A wider search can still find lower ones. A sputtered or ALD film isn't made so, and its structure may differ.", "known_errors": "An initial-state shift can have the wrong sign beside a defect: in our first 450 or so defects, r²SCAN's hole added 0.4 to 1.0 eV at a hydroxyl, and took 0.3 to 1.0 eV from a metal with trapped electrons, 0.2 ± 0.1 from a hydride's metal and 0.1 ± 0.2 from an O beside a vacancy. Beside a charged defect that was alone, with no free carriers, the shifts would be roughly 0.2 eV higher for each positive charge and lower for each negative one, which can be 100% of them, and that isn't added. The few drawn atoms leave the zero of the shifts with a hole unsure by about 0.04 eV, or 8% of a shift of 0.5 eV. In five defects' cells, a cutoff of 600 eV or four k-points moved r²SCAN's shifts by at most 0.01 eV, or 2% of their mean size. Between gases, such shifts were within about 5% of those of PySCF with all electrons, though each metal had only two or three gases. No larger cell was tried, and no second code has repeated a film.", "lab_check": "Against hydroxyls' measured O 1s shifts in eight crystalline hydroxides and oxyhydroxides, r²SCAN's were 14% (0.16 eV) off on average, mostly too small, which passes our bar of 25%. LAK's and HSE06's were 12% off. In amorphous InGaZnO₄, ZnGa₂O₄ and ZnAl₂O₄, seven separations of O 1s from a metal's line, less the same in that metal's own oxide, were 92% (0.23 eV) off in r²SCAN, which misses that bar, though the sources themselves scatter by 0.1 to 0.3 eV. The shifts of metal–metal bonds in GaSe and InSe had the right sign and were 33% too small, but are too few for a test. No shift at a vacancy or a hydride was checked.", "series": "XPS shifts: split H₂ molecules in amorphous InGaZnO₄ of low density (4.75 g/cm³)", "cell": {"name": "cell 1, site 89", "atoms_with_no_defect": "In24 Ga24 Zn24 O96", "side_Å": 13.92, "film's_density_g/cm³": 4.75}, "charge": "0", "hydrogen_is": "one H on metal and a hydroxyl", "atoms_within_4_Å_of_the_defect_or_described_below,_by_their_numbers_in_this_cell,_xyz_in_Å": "H 168: 0.00 0.00 0.00; H 169: -0.98 0.42 -1.34; O 105: -1.43 1.05 -1.94; In 15: 1.13 1.14 0.68; Zn 66: -0.26 2.65 -1.90; Zn 60: -3.20 1.27 -0.85; In 22: -0.45 0.39 -4.08; O 162: -1.52 -1.30 -3.74; O 129: 0.37 3.09 -0.15; O 124: 0.84 1.91 -3.39; O 147: -4.11 -0.09 -1.66; O 144: 2.75 1.30 -1.01; O 167: 2.79 0.30 1.63; O 139: -2.87 2.58 0.38; Zn 51: -3.31 -1.00 -3.32; O 154: 0.93 2.04 2.56; O 94: -1.09 4.05 -2.98", "about_this_form": ["This form is a minimum in r²SCAN, but not in HSE06. Relaxing it in HSE06 in our DFT code led to another structure, with a move of 0.5 Å and a formation energy about 0.1 eV lower. All values here, HSE06's included, are at r²SCAN's structure."], "atoms": [{"line": "O 1s of atom 105", "is": "a hydroxyl's O", "neighbours_(and_how_many_O_each_metal_has)": "Zn at 1.98 Å (4 O), Zn at 2.10 Å (3 O), In at 2.44 Å (5 O); H at 0.976 Å", "from_the_defect_Å": 0.98, "in_the_perfect_film": "Zn at 1.88 Å (3 O), Zn at 1.89 Å (4 O), In at 2.14 Å (5 O)", "moved_from_there_Å": 0.36, "initial-state_shift_in_r²SCAN_eV": 1.14, "of_which_the_change_from_the_perfect_film_eV": 1.53, "shift_with_the_hole_eV": {"r²SCAN": 1.75, "LAK": 1.84, "HSE06": 1.76}}, {"line": "In 3d of atom 15", "is": "the nearest metal to an H on metal", "neighbours": "O at 2.09, 2.09, 2.25 and 2.34 Å; H at 1.74 Å; nearest metal Zn at 3.03 Å", "from_the_defect_Å": 1.74, "in_the_perfect_film": "O at 2.06, 2.08, 2.12, 2.17 and 2.23 Å; nearest metal Ga at 2.92 Å", "moved_from_there_Å": 0.6, "initial-state_shift_in_r²SCAN_eV": 0.02, "of_which_the_change_from_the_perfect_film_eV": -0.04, "shift_with_the_hole_eV": {"r²SCAN": -0.02, "LAK": -0.03, "HSE06": -0.08}}], "other_atoms_within_4_Å": {"columns": "the atom (and its neighbours), its distance from the defect in Å, its initial-state shift in r²SCAN, and the change in that from the perfect film, in eV", "rows": ["Zn 66 (4 O) 2.40 0.72 0.46", "Zn 60 (3 O) 2.43 1.11 0.76", "In 22 (5 O) 2.79 0.26 0.52", "O 162 (In2Zn) 3.00 -0.09 0.42", "O 129 (InGaZn2) 3.11 0.76 -0.03", "O 124 (InGaZn, was In2GaZn) 3.11 0.87 0.32", "O 147 (InGaZn2) 3.19 0.30 0.18", "O 144 (In2Ga2, was In2Ga) 3.20 0.19 0.16", "O 167 (In2Zn) 3.24 -0.62 -0.15", "O 139 (GaZn2) 3.34 0.26 0.15", "Zn 51 (4 O) 3.38 -0.22 0.14", "O 154 (InGaZn) 3.40 -0.58 -0.20", "O 94 (In2Zn2) 3.98 1.03 0.25"]}, "initial-state_shifts_in_r²SCAN_of_the_cell's_95_O_other_than_a_hydroxyl's": {"mean_change_from_the_perfect_film_of_the_9_within_4_Å_eV": 0.12, "greatest_eV": {"here": 1.03, "at_the_same_sites_in_the_perfect_film": 1.22}, "number_over_+0.8_eV": {"here": 4, "at_the_same_sites_in_the_perfect_film": 2}}, "mean_seconds_for_one_hole_on_16_vCPUs,_with_the_last_two_starting_from_r²SCAN's_orbitals": {"the start in PBEsol": 250, "r²SCAN": 436, "LAK": 550, "HSE06": 2572}, "run_times": ["r²SCAN ground state, with core levels and field gradients, in VASP, 2 runs (168 to 170 atoms): 685 to 824 s each on 16 vCPUs (AMD EPYC, Intel Xeon).", "single points with a core hole in r²SCAN, then LAK, then HSE06, in VASP, 2 runs (170 atoms): 3,378 to 4,242 s each on 16 vCPUs (AMD EPYC).", "LAK ground state, with core levels and field gradients, in VASP (170 atoms): 755 s on 16 vCPUs (Intel Xeon).", "HSE06 ground state, with core levels and field gradients, in VASP (170 atoms): 2,651 s on 16 vCPUs (Intel Xeon)."]}